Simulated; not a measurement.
{"formula": "Rb2PaI2Br4", "space_group": "I4/mmm", "property": "magnetic ground state among collinear orders", "method": {"name": "r²SCAN+rVV10", "program": "dft", "known_error": "On compounds of Ce, Yb and the actinides in our tests, it told rightly whether a magnet has a net moment or is an antiferromagnet in 29 of 41, and gave moments to 30 of 43 that have no magnetic order. Its competing phases and elements may have used any of our builds. Put on one zero, their energies agreed within 0.13 meV per atom in nine of ten, but about one magnetic run in fifty ended in another state."}, "notes": ["The moments are spins alone, and a site's is that within a sphere whose radius is about 0.4 of its atom's shortest bond.", "The values with spin–orbit coupling rest on a further run, with no atom moved and the spins started along c. All the others leave it out.", "Few compounds of Pa have been made, so a missing competing phase is likelier than usual.", "A partly filled 5f shell has several states in r²SCAN, and a calculation can end in one that is up to 0.1 eV per atom above the lowest, with another gap and another ranking of the magnetic orders.", "The moments on protactinium are the spins alone, without the orbital moment, which opposes the spin and is usually as large or larger. The real moments on protactinium, and their order, may be quite different, or they may vanish.", "r²SCAN puts the filled 5f levels of protactinium too high and the empty ones too low, so the real gap may be much wider than r²SCAN's, as it was by 1.5 to 2 eV in our tests of three dioxides.", "With spin–orbit coupling a gap in r²SCAN+rVV10 is usually too narrow, so it needn't be nearer the real one than the gap without."], "caution": "Some of these results are doubtful; see the notes after them.", "values": {"magnetic_order": "antiferromagnetic", "kind_of_order_is_decided_in_this_method": false, "net_moment_μB_per_formula_unit": 0.0, "site_moments_μB": {"Pa": [0.96, -0.96]}, "with_spin_orbit": {"sizes_of_spin_moments_μB": {"Pa": 0.89}}, "without_it_on_the_same_k_points": {"sizes_of_spin_moments_μB": {"Pa": 0.97}}, "list_of_orders": [{"order": "the ground state's order (spins opposed in none of the Pa–Pa pairs at 7.77 Å and all at 8.02 Å)", "energy_meV_per_magnetic_atom": -0.4}, {"order": "spins opposed in all of the Pa–Pa pairs at 7.77 Å and half at 8.02 Å", "energy_meV_per_magnetic_atom": -0.3}, {"order": "spins opposed in half of the Pa–Pa pairs at 7.77 Å and half at 8.02 Å", "energy_meV_per_magnetic_atom": -0.3}, {"order": "parallel spins", "energy_meV_per_magnetic_atom": 0}]}, "structure": {"cell": {"a": 7.773, "c": 11.677}, "sites": [["Rb", "4d", 0, 0.5, 0.25], ["Pa", "2a", 0, 0, 0], ["I", "4e", 0, 0, 0.2605], ["Br", "8h", 0.2525, 0.2525, 0]], "relaxed_in": "r²SCAN+rVV10", "starting_structure": "a calculated one from the Alexandria database"}, "ground_state": {"method": "r²SCAN+rVV10", "program": "dft", "energy_above_hull_meV_per_atom": 15}, "notes_on_the_results": {"notes": ["By their coarse meshes of k-points, the list's energies can be several meV off.", "The magnetic order is undecided, since the lowest states are too close to rank with confidence. One of them has a net moment of 1.0 μB per formula unit, and the values are for another. Spins are parallel out to 7.77 Å, and opposed in all of the Pa–Pa pairs at 8.02 Å and in none at 10.99 Å. The spins form alternating (001) layers, 5.8 Å apart. With its spins parallel, the net moment is 1.00 μB per formula unit, which counts the spin outside the spheres too. The spins lie 7.8 Å or more apart and hardly couple, so they would be paramagnetic at all but the lowest temperatures.", "This is the lowest state found from five collinear starts. The list's distances and energies, per Pa, are from rougher runs with fewer k-points, on the structure relaxed from parallel spins. With the full k-points, and relaxed only where that promised a gain, this state lies 0.4 meV per Pa below parallel spins. Relaxing this order promised next to no gain, so its structure is the one to which the parallel start relaxed. The gap depends on the order: in r²SCAN+rVV10 and on the same k-points, another state, with a net moment of 1.0 μB per formula unit, has a gap that is 0.08 eV narrower. The list leaves out the state without moments, which lies at +601."]}}